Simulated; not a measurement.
{"formula": "Ba6Bi2ON", "space_group": "Fm-3m", "property": "electric field gradients and quadrupole couplings", "method": {"name": "r²SCAN+rVV10", "program": "dft", "known_error": "In our tests on 74 crystals, 83 quadrupole couplings of various elements lay typically 10% from the measured ones, and within 25% four times in five, though small ones can be far off."}, "notes": ["The gradients are for atoms at rest. Vzz is the tensor's principal value of largest size. A coupling is the size of eQVzz/h, for the isotope's tabulated quadrupole moment Q (Stone, IAEA, INDC(NDS)-0833, 2021).", "Spin–orbit coupling is left out, which can move the gradients at and beside Bi. In our tests it moved some heavy elements' by next to nothing, and Bi's in Bi₂Se₃ by over half."], "values": {"sites": {"Ba": {"Vzz_1e21_V_per_m2": -23.4, "asymmetry": 0.0, "Vzz_axis": "along ⟨100⟩ (along its bonds to N and O)", "isotope": "137Ba", "quadrupole_coupling_size_MHz": 134, "highest_NQR_line_MHz": 66.9}, "Bi": {"Vzz_1e21_V_per_m2": 0.0}, "O": {"Vzz_1e21_V_per_m2": 0.0}, "N": {"Vzz_1e21_V_per_m2": 0.0}}}, "structure": {"cell": {"a": 10.921}, "sites": [["Ba", "24e", 0.2514, 0, 0], ["Bi", "8c", 0.25, 0.25, 0.25], ["O", "4a", 0, 0, 0], ["N", "4b", 0.5, 0.5, 0.5]], "relaxed_in": "r²SCAN+rVV10", "starting_structure": "a calculated one from the Alexandria database"}, "ground_state": {"method": "r²SCAN+rVV10", "program": "dft", "energy_above_hull_meV_per_atom": 18, "magnetic_order": "none"}, "notes_on_the_results": {"notes": ["Among the atoms of Ba, Vzz lies along 3 different directions."]}, "run_times": {"this_property": ["r²SCAN+rVV10 single point with electric field gradients, 2 runs (10 atoms): 9 s (9×9×9 k-mesh) and 12 s (11×11×11 k-mesh) on 16 vCPUs (AMD EPYC)."]}}